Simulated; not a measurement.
{"formula": "C16H16F3NO4", "space_group": "P-1", "property": "refractive index and optical absorption", "method": {"name": "r²SCAN+rVV10 by independent particles, moved to HSE06's gap, without excitons, local fields, phonons or spin–orbit coupling", "program": "dft", "known_error": "In our tests on three crystals of molecules or rare-gas atoms the refractive index was 6 to 9% too high, partly because their relaxed cells are denser than the measured ones."}, "notes": ["Local fields, which are strong in a molecule or a molecular ion, would lower the index most along its bonds, and can halve the birefringence, though they hardly changed a carbonate's.", "The onsets rest on HSE06's gap, which is too narrow in such crystals, and leave out excitons, which lower a real edge and so take back much of that error, or reverse it. In our two tests, that gap lay 0.3 and 0.4 eV above the measured edge of absorption.", "The remaining notes are on the crystal's structure and ground state.", "In a crystal of molecules, the gap in r²SCAN+rVV10 was typically 35 to 45% narrower than by G₀W₀ in our tests."], "caution": "Some of these results are doubtful; see the notes after them.", "structure": {"cell": {"a": 6.755, "b": 10.13, "c": 11.044, "alpha": 104.46, "beta": 102.8, "gamma": 94.52}, "sites": [["C", "2i", 0.0601, 0.2007, 0.1736], ["C", "2i", 0.0858, 0.8077, 0.9536], ["C", "2i", 0.2029, 0.3273, 0.2608], ["C", "2i", 0.2158, 0.4567, 0.2153], ["C", "2i", 0.2104, 0.988, 0.6179], ["C", "2i", 0.2279, 0.3768, 0.4021], ["C", "2i", 0.2413, 0.3113, 0.4985], ["C", "2i", 0.2397, 0.5204, 0.432], ["C", "2i", 0.2427, 0.7068, 0.318], ["C", "2i", 0.2659, 0.3913, 0.626], ["C", "2i", 0.2618, 0.5996, 0.5565], ["C", "2i", 0.2747, 0.534, 0.6547], ["C", "2i", 0.2847, 0.2051, 0.1855], ["C", "2i", 0.2947, 0.3944, 0.846], ["C", "2i", 0.3411, 0.0293, 0.7547], ["C", "2i", 0.3868, 0.1041, 0.2458], ["H", "2i", -0.0012, 0.1362, 0.2254], ["H", "2i", 0.1032, 0.8945, 0.5994], ["H", "2i", 0.1138, 0.7531, 0.3472], ["H", "2i", 0.1207, 0.0702, 0.6043], ["H", "2i", 0.1553, 0.4397, 0.8545], ["H", "2i", 0.2369, 0.2009, 0.4786], ["H", "2i", 0.2381, 0.709, 0.2195], ["H", "2i", 0.2496, 0.0568, 0.8246], ["H", "2i", 0.2693, 0.7104, 0.5788], ["H", "2i", 0.2914, 0.5952, 0.7527], ["H", "2i", 0.3108, 0.3196, 0.9016], ["H", "2i", 0.3035, 0.9717, 0.5478], ["H", "2i", 0.341, 0.2272, 0.1069], ["H", "2i", 0.3864, 0.7652, 0.3827], ["H", "2i", 0.4286, 0.474, 0.8834], ["H", "2i", 0.4608, 0.1148, 0.7705], ["O", "2i", 0.2152, 0.463, 0.1065], ["O", "2i", 0.2818, 0.3195, 0.7158], ["O", "2i", 0.3161, 0.043, 0.3116], ["O", "2i", 0.438, 0.9155, 0.7884], ["N", "2i", 0.2281, 0.5647, 0.3206], ["F", "2i", 0.0053, 0.198, 0.9514], ["F", "2i", 0.2089, 0.931, 0.994], ["F", "2i", 0.2108, 0.7107, 0.9465]], "relaxed_in": "r²SCAN+rVV10", "starting_structure": "a measured one from the Crystallography Open Database"}, "values": {"refractive_index_at_long_wavelengths": 1.69, "electronic_permittivity": 2.87, "refractive_index_at_589_nm": 1.73, "refractive_index_at_589_nm_by_polarisation": {"perpendicular to the bc plane": 1.57, "nearly perpendicular to the ac plane": 1.76, "at 3° from c": 1.85}, "birefringence_at_long_wavelengths": 0.24, "birefringence_at_589_nm": 0.279, "abbe_number": 24, "onset_of_direct_absorption_at_1_per_μm_eV": 3.62, "onset_above_band_gap_eV": 0.02, "onset_of_direct_absorption_at_10_per_μm_eV": 4.5, "direct_absorption_at_589_nm_per_μm": 0, "efficiency_of_an_ideal_solar_cell_0.5_μm_thick_by_direct_absorption_percent": 0.7}, "ground_state": {"method": "r²SCAN+rVV10", "program": "dft", "energy_above_hull_meV_per_atom": 260, "magnetic_order": "none"}, "notes_on_the_results": {"notes": ["Every transition is moved up by 0.81 eV, which makes the least direct gap 3.62 eV, as in HSE06. That is also its band gap, to within 0.02 eV.", "The transition across r²SCAN+rVV10's least direct gap, at Γ, is weak: its Kane energy 2|p|²/m is 0.11 eV, as a mean over polarisations. The first transition at that point whose mean Kane energy is 1 eV or more lies 1.01 eV higher.", "Some polarisation reaches 1 per μm at 3.62 eV, but from 4.14 to 4.34 eV none does, and only at 4.72 eV do they all. The first polarisation lies at 11° from b and the last at 7° from a, 79° apart. In between, the strongest absorption falls back to 0.00 per μm, at 4.21 eV.", "Up to 11 eV, the mean ε₂, smoothed by 0.1 eV, has 5 peaks, of which the lowest in energy and the most prominent are 2.6 at 4.7 eV, 1.9 at 5.3 eV, 2.3 at 5.8 eV and 1.8 at 7.2 eV.", "A weaker band lies below the main absorption, and the onset at 1 per μm may be either's.", "The remaining notes are on the crystal's structure and ground state.", "Its volume ends 6% smaller than in the measured structure from which it began. The calculation leaves out thermal and zero-point expansion."]}, "run_times": {"this_property": ["HSE06 single point with band energies (80 atoms, 16 k-points, bands at 5 k-points): 73 s on 32 vCPUs (Intel Xeon).", "r²SCAN+rVV10 single point with independent-particle optics (80 atoms, 36 k-points, 310 bands, k·p interpolation between the k-points): 2.2 min on 16 vCPUs (Intel Xeon).", "r²SCAN+rVV10 single point with independent-particle optics (80 atoms, 36 k-points, 1 k-point for the optics, 108 empty bands): 84 s on 16 vCPUs (Intel Xeon).", "Together these used 97 vCPU-minutes."]}}